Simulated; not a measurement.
{"formula": "V2AlC", "space_group": "P6_3/mmc", "property": "relaxed structure and ground state", "method": {"name": "SCAN", "program": "VASP 6.6.1", "in_general": "The crystal is relaxed with density functional theory in VASP, a plane-wave PAW code, using SCAN, a meta-GGA functional, with spin. DFT starts from a learned potential's guess (PET-MAD or PET-OMat) where that lies near the starting structure, and from the starting structure too where the guess goes far. A few collinear magnetic orders are tried wherever a moment survives, and the relaxation keeps the starting symmetry unless such an order lowers it. All this is at 0 K, for perfectly ordered crystals, without zero-point energy, spin–orbit coupling, a Hubbard U or long-range dispersion forces. VASP gives the energies, forces and stresses, and our own optimiser moves the atoms and the cell, with the stress corrected for the finite cutoff."}, "values": {"volume_Å3_per_atom": 11.74, "density_g_per_cm3": 4.98, "formation_energy_eV_per_atom": -0.583, "band_gap_eV": 0.0, "magnetic_order": "none"}, "structure": {"cell": {"a": 2.882, "c": 13.05}, "sites": [["V", "4f", "1/3", "2/3", 0.5858], ["Al", "2c", "1/3", "2/3", 0.25], ["C", "2a", 0, 0, 0]], "relaxed_in": "SCAN", "starting_structure": "a calculated one from the Materials Project", "before_relaxation": {"space_group": "P6_3/mmc", "cell": {"a": 2.888, "c": 13.105}, "sites": [["V", "4f", "1/3", "2/3", 0.5864], ["Al", "2c", "1/3", "2/3", 0.25], ["C", "2a", 0, 0, 0]]}}, "notes_on_the_results": {"notes": ["Relaxed V₂AlC: space group P6_3/mmc, 8 atoms in the primitive cell, 11.74 Å³ per atom, 4.98 g/cm³", "Neighbours: V has 3 C at 2.01 Å, 3 Al at 2.71 Å and 9 V (3 at 2.79 and 6 at 2.88 Å). Al has 6 V at 2.71 Å and 6 Al at 2.88 Å [anticuboctahedron]. C has 6 V at 2.01 Å [CV₆ octahedron].", "Formation energy: −0.583 eV per atom, from bcc V (space group Im-3m, ferromagnetic in SCAN, unlike the real metal), fcc Al (space group Fm-3m) and graphite (space group P6_3/mmc).", "Magnetism: no moments. No lower state came from starting with parallel or opposed spins. The first, coarse run had moments, which died in the relaxation.", "Band gap (SCAN): none, so it is a metal. The density of states at the Fermi level, averaged over about 0.1 eV, is 0.58 per eV per atom."]}, "run_times": {"this_calculation": ["VASP, SCAN single point, 10 runs (8 atoms): from 2.9 min (432 k-points, light settings) to 13 min (363 k-points, spin-polarised, light settings) on 4 vCPUs (AMD EPYC), summing to 58 min.", "VASP, SCAN single point, 2 runs (16 atoms, 216 k-points, spin-polarised, light settings): 11 to 23 min each on 16 vCPUs.", "The learned potential PET-OMat, finite-difference Hessian to precondition DFT's relaxation, 2 runs (8 atoms): 9 to 10 s each on 4 vCPUs (AMD EPYC).", "VASP, SCAN relaxation, 2 runs (8 atoms, 300 k-points, spin-polarised, 3 steps): 5.2 to 33 min each on 16 vCPUs.", "VASP, SCAN single point with band energies (8 atoms, 588 k-points, bands at 111 k-points): 4.2 min on 16 vCPUs (AMD EPYC).", "Together these used 24 vCPU-hours."]}}